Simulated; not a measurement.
{"formula": "YCoGa", "space_group": "C2/m", "property": "magnetocrystalline anisotropy and orbital moments", "method": {"name": "r²SCAN with spin–orbit coupling, in the projected form, by second variation, summed by tetrahedra", "program": "dft", "known_error": "On 20 ferromagnetic metals in our tests, given their measured structures and orders, it had the measured easy direction for 16 and the anisotropy constant within a factor of two for 10, but another order can reverse its sign. r²SCAN has no unique form for spins that can tilt. On 60 random magnets with small cells, in the DFT code but with smearing, older PAW data and coarser k-meshes, the spin–orbit part in its multicollinear form, which we trust less, differed from the projected form's by a median of 21%, and had the other sign for 6. In the projected form, second variation came within 10% of self-consistent runs for 56 of the 58 of those that had both."}, "notes": ["These values belong to the calculated collinear order, which may well not be the real one, and another order would have others.", "The anisotropy is for 0 K, and includes the dipolar energy. We haven't tested the orbital moments against measurements.", "The remaining notes are on the crystal's structure and ground state.", "r²SCAN puts the magnetic metals Cr, Fe and Co too low in energy beside many of their compounds, so one that has been made can seem unstable, most of all where that element is among its competing phases.", "r²SCAN can give a metal moments that are too large, or that the real one lacks, and can choose the wrong order."], "caution": "The crystal's structure or ground state is in some doubt; see the notes after the results.", "values": {"anisotropy_constant_MJ_per_m3": 0.1, "anisotropy_energy_meV_per_magnetic_atom": 0.036, "easy_axis": "b", "hard_axis": "[−0.40 0 1]", "direction_is_clear_of_the_k_point_error": true, "orbital_moments_μB": {"spins along b": {"Y": -0.002, "Co": 0.061}, "spins along [0.44 0 1]": {"Y": 0.003, "Co": 0.064}}}, "structure": {"cell": {"a": 11.682, "b": 4.035, "c": 4.943, "beta": 104.69}, "sites": [["Y", "4i", 0.1156, 0, 0.3207], ["Co", "4i", 0.2121, 0, 0.8935], ["Ga", "4i", 0.4108, 0, 0.2046]], "relaxed_in": "r²SCAN", "starting_structure": "a calculated one from the Alexandria database"}, "ground_state": {"method": "r²SCAN", "program": "dft", "energy_above_hull_meV_per_atom": 94, "magnetic_order": "antiferromagnetic"}, "notes_on_the_results": {"notes": ["In the calculated order, spins are parallel out to 4.04 Å, and opposed in all of the Co–Co pairs at 4.66 Å and in all at 4.94 Å. The real crystal's pattern can be another.", "Spin–orbit coupling is added to the collinear state by second variation. In r²SCAN the spin moments within atomic spheres are Co ±1.35 μB.", "The easiest direction is b. Spins along [0.44 0 1] cost 0.0358 meV per magnetic atom more, and along [−0.40 0 1], the hardest, 0.0577. The barrier between the first two is K = 0.102 MJ/m³, to within about 0.011 from the k-points and how they are summed.", "In meV per magnetic atom, the energy along [0.44 0 1] less that along b is made of +0.0236 from spin–orbit coupling in second variation with smearing, −0.0014 from removing the smearing and +0.0136 from the dipolar fields between the atoms (without a sample's shape). Half the change in each element's spin–orbit energy is Y +0.0201, Co +0.0180, Ga −0.0155. That splits what two elements cause together equally between them, and would add up to the first part if second order were exact.", "Orbital moments are means over a site's atoms, projected on orthogonalised (Löwdin) atomic orbitals, in second variation, and positive where parallel to the atom's spin.", "The dipolar part is summed over the spin density of the run without spin–orbit coupling. It leaves out each atom's field on itself, taking an atom to be all the points that lie nearest to it. With touching spheres as the atoms, it would be +0.0138 meV per magnetic atom, in place of +0.0136.", "In its projected form, r²SCAN sees the spin density only along the direction that is being tested, so a tilt of the spins away from that direction has no exchange field.", "The finest k-mesh has 1,440 points. The directions' energies are summed on it by tetrahedra, which have no smearing but converge more slowly with the k-mesh. The density, the spin and orbital moments and the elements' shares have a Gaussian smearing of 0.1 eV. The PAW data and the cutoff, of 561 eV, are the defaults of the DFT code.", "The remaining notes are on the crystal's structure and ground state.", "Another structure of this formula, one from the Materials Project in space group Pnma, lies 42 meV per atom below the crystal."]}, "run_times": {"this_property": ["r²SCAN single point (12 atoms, 180 k-points, spin-polarised): 27 s on 8 vCPUs (Intel Xeon).", "NumPy and SciPy, dipolar sum over the spin density: 4 s on 8 vCPUs (Intel Xeon).", "r²SCAN single point with force-theorem magnetic anisotropy, continued from the converged state (12 atoms, 180 k-points, 1,440-point k-mesh for the non-self-consistent bands, spin-polarised): 5.8 min on 8 vCPUs (Intel Xeon).", "Together these used 51 vCPU-minutes."]}}